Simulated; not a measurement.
{"formula": "PrPdP", "space_group": "P6_3/mmc", "property": "Seebeck coefficient against doping and temperature", "of": {"carriers": "holes"}, "method": {"name": "Boltzmann equation at a constant relaxation time, on r²SCAN's bands with spin–orbit coupling", "program": "VASP 6.6.1 and BoltzTraP2 26.3.1", "known_error": "In our tests on six undoped semimetals at 300 K, it had the wrong sign in four, and missed the measured coefficients by 9 to 177 μV/K. In later tests with our DFT code on ScAs and WSi₂, whose bands overlap by over 1 eV, it had the right signs, and missed their small coefficients by up to 7 μV/K. Our only test on a doped crystal whose bands overlap by over 0.1 eV in r²SCAN was Cu₃SbSe₄, which is really a semiconductor, and there it missed measured coefficients by up to 340 μV/K."}, "notes": ["The bands are VASP's, with its own PAW files, since our DFT code can't give spin–orbit coupling with the PAW files that we made to hold 4f in the core. So their gap without the coupling can differ from the ground state's.", "Each mass is that of one parabolic band with as many holes and the same conductivity or Seebeck coefficient. Those are of the holes alone, and count the undoped crystal's own among them.", "The values without an axis are for grains of all orientations side by side.", "While one sign of carrier conducts, the coefficient depends on how the relaxation time changes with energy, and not on its length. The second set of values has scattering in proportion to the density of states, which in doped crystals missed measurements by more, nearly always falling short, and sometimes had the wrong sign. Among undoped semimetals it had the measured sign in CoSi, NbP, NbAs, TaAs and ScAs, but on r²SCAN's bands not in Fe₂VAl.", "Doping only moves the Fermi level in the static crystal's bands, which is crude at 10²¹ per cm³. Phonon drag and polarons are left out, and whether the crystal can be so doped or so heated isn't calculated.", "The remaining notes are on the crystal's structure and ground state.", "Pr is calculated as trivalent, with its 4f electrons held in the core, so their moment and levels are left out. Its PAW file is pslibrary's, regenerated with an added f projector that was set by agreement with VASP."], "caution": "Some of these results are doubtful; see the notes after them.", "structure": {"cell": {"a": 4.229, "c": 7.975}, "sites": [["Pr", "2a", 0, 0, 0], ["Pd", "2c", "1/3", "2/3", 0.25], ["P", "2d", "1/3", "2/3", 0.75]], "relaxed_in": "r²SCAN", "starting_structure": "a calculated one from the Materials Project"}, "values": {"net_doping_per_cm3": [1e+18, 1e+19, 1e+20, 1e+21], "seebeck_coefficient_microvolt_per_K": {"300 K": [-4, -4, -4, -4], "600 K": [-10, -10, -10, -6], "900 K": [-14, -14, -13, -8]}, "seebeck_coefficient_with_scattering_by_density_of_states_microvolt_per_K": {"300 K": [25, 25, 24, 15], "600 K": [41, 41, 40, 30], "900 K": [50, 49, 49, 39]}, "seebeck_coefficient_by_axis_microvolt_per_K": {"a": {"300 K": [-2, -2, -2, -3], "600 K": [-4, -4, -4, -4], "900 K": [-4, -4, -4, -2]}, "c": {"300 K": [-24, -24, -23, -15], "600 K": [-61, -60, -59, -37], "900 K": [-90, -90, -88, -65]}}, "conductivity_over_relaxation_time_1e18_per_ohm_m_s": {"300 K": [150, 150, 150, 140], "600 K": [150, 150, 150, 140], "900 K": [150, 150, 150, 140]}, "conductivity_over_relaxation_time_by_axis_1e18_per_ohm_m_s": {"a": {"300 K": [200, 200, 200, 200], "600 K": [200, 200, 200, 200], "900 K": [200, 200, 200, 200]}, "c": {"300 K": [44, 44, 43, 35], "600 K": [47, 47, 46, 37], "900 K": [52, 52, 51, 41]}}, "undoped_seebeck_coefficient_microvolt_per_K": {"300 K": -4, "600 K": -10, "900 K": -14}, "undoped_seebeck_coefficient_with_scattering_by_density_of_states_microvolt_per_K": {"300 K": 25, "600 K": 41, "900 K": 50}, "undoped_seebeck_coefficient_by_axis_microvolt_per_K": {"a": {"300 K": -2, "600 K": -4, "900 K": -4}, "c": {"300 K": -24, "600 K": -61, "900 K": -90}}, "undoped_conductivity_over_relaxation_time_1e18_per_ohm_m_s": {"300 K": 150, "600 K": 150, "900 K": 150}, "undoped_conductivity_over_relaxation_time_by_axis_1e18_per_ohm_m_s": {"a": {"300 K": 200, "600 K": 200, "900 K": 200}, "c": {"300 K": 44, "600 K": 47, "900 K": 52}}, "undoped_carriers_of_each_sign_per_cm3": {"300 K": 1.4e+21, "600 K": 1.4e+21, "900 K": 1.6e+21}, "fermi_level_below_the_valence_band_top_eV": {"300 K": [1.17, 1.17, 1.18, 1.26], "600 K": [1.18, 1.18, 1.19, 1.27], "900 K": [1.2, 1.2, 1.21, 1.28]}, "conductivity_mass_in_electron_masses": {"300 K": [0.4, 0.4, 0.4, 0.44], "600 K": [0.41, 0.41, 0.42, 0.45], "900 K": [0.43, 0.43, 0.44, 0.47]}, "seebeck_mass_in_electron_masses": {"300 K": [0.41, 0.41, 0.4, 0.39], "600 K": [0.42, 0.42, 0.42, 0.42], "900 K": [0.45, 0.45, 0.45, 0.45]}, "overlap_of_these_bands_eV": 1.49}, "ground_state": {"method": "r²SCAN", "program": "our DFT code", "energy_above_hull_meV_per_atom": 0, "magnetic_order_without_4f_moments": "none"}, "notes_on_the_results": {"notes": ["The undoped crystal's own electrons and holes change the coefficient by 10 μV/K or more up to 10²¹ per cm³ at 300 K, up to 10²¹ at 600 K and up to 10²¹ at 900 K, and the second set's often at heavier doping and lower temperature too. Those values, of which some even have their sign reversed, hang on the overlap, and on giving electrons and holes the same relaxation time. r²SCAN can close a real gap. In our DFT code and without spin–orbit coupling, HSE06 gives these bands no gap.", "The bands have an overlap of 1.49 eV, against an overlap of 1.52 eV without spin–orbit coupling. A narrow gap or an overlap can change much with the method, and these results with it. The 4f electrons of Pr are held in the core. That leaves out their moments, which would scatter the carriers, and their levels, which may lie in the gap and trap them.", "Within 0.3 eV of their top, the valence bands have maxima at Γ (one valley).", "BoltzTraP2 interpolated the bands from 708 k-points that symmetry leaves distinct, and misses further points in and around the overlap by about 3 meV.", "If the real crystal has a gap, even HSE06 may leave it too narrow or closed, since the structure was relaxed without one, which can move the bonds that set it.", "The undoped values hang on the overlap, and the coefficient above all on the assumption that electrons and holes have the same relaxation time. At 300, 600 and 900 K the two sets disagree even in its sign, so the bands alone don't settle it.", "No doping that was calculated gives the coefficient the carriers' own sign, so they have no power factor."]}, "run_times": {"this_property": ["VASP, r²SCAN single point, 2 runs (6 atoms): 27 s (75 k-points, light settings) and 2.0 min (500 k-points) on 4 vCPUs (AMD EPYC).", "VASP, r²SCAN single point with band energies (6 atoms, 405 k-points, bands at 102 k-points): 3.0 min on 4 vCPUs (AMD EPYC).", "VASP, r²SCAN+SOC single point with band energies, 4 runs (6 atoms, 600 k-points): from 10 min (bands at 36 k-points) to 32 min (bands at 242 k-points) on 16 vCPUs, summing to 96 min.", "BoltzTraP2, band interpolation and Boltzmann transport (6 atoms, 22 bands, 708 irreducible k-points): 61 s on 4 vCPUs (AMD EPYC).", "BoltzTraP2, band interpolation and search for valleys (6 atoms, 22 bands, 708 irreducible k-points): 40 s on 4 vCPUs (AMD EPYC).", "Together these used 26 vCPU-hours."]}}